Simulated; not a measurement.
{"formula": "Ca3Ti2O7", "space_group": "Cmc2_1", "property": "shifts of the vibrations at Γ with pressure", "method": {"name": "harmonic modes at Γ, from force constants by perturbation theory in r²SCAN, in cells with 2% less and more volume, with the shape and atoms relaxed", "program": "The DFT code, with our own scripts for the modes and their slopes", "known_error": "In our tests on 14 insulators without moments, half of 62 measured slopes, all under 10 cm⁻¹ per GPa, were met within 0.4, and nine in ten within 1.1."}, "notes": ["A Grüneisen parameter is −d ln ν/d ln V, and a slope is that times the frequency over the bulk modulus, both at zero pressure and 0 K.", "In our tests, two codes' Grüneisen parameters differed by up to 0.15 for lines above 170 cm⁻¹, and mostly by up to 0.4 for those from 90 to 150, and none under 90 was compared. For a line near 90 cm⁻¹ that pressure softens fast, they were −5.9 and −4.4.", "Polar modes are taken at their transverse frequencies.", "The remaining notes are on the crystal's structure and ground state.", "The gap in r²SCAN is typically 20 to 30% too narrow, by our tests."], "structure": {"cell": {"a": 19.385, "b": 5.406, "c": 5.451}, "sites": [["Ca", "4a", 0, 0.2462, 0], ["Ca", "8b", 0.1876, 0.2415, 0.0761], ["Ti", "8b", 0.0996, 0.2499, 0.5438], ["O", "4a", 0, 0.3215, 0.5516], ["O", "8b", 0.0843, 0.0388, 0.2446], ["O", "8b", 0.1121, 0.4601, 0.824], ["O", "8b", 0.1976, 0.1861, 0.5164]], "relaxed_in": "r²SCAN", "starting_structure": "a calculated one from the Materials Project"}, "values": {"highest_mode_slope_cm-1_per_GPa": 6.7, "highest_mode_gruneisen_parameter": 1.28, "least_gruneisen_parameter_of_modes_from_50_cm-1": null, "modes": [{"frequency_cm-1": 108, "symmetry": "A2", "allowed_in": "Raman", "gruneisen_parameter": null, "slope_cm-1_per_GPa": null, "kinetic_energy_and_motion": "Ti 68%, Ca 26%"}, {"frequency_cm-1": 110, "symmetry": "B1", "allowed_in": "Raman and infrared", "gruneisen_parameter": null, "slope_cm-1_per_GPa": null, "kinetic_energy_and_motion": "Ti 56%, Ca 35%"}, {"frequency_cm-1": 125, "symmetry": "A1", "allowed_in": "Raman and infrared", "gruneisen_parameter": null, "slope_cm-1_per_GPa": null, "kinetic_energy_and_motion": "Ca 43%, O 36%, Ti 20%"}, {"frequency_cm-1": 126, "symmetry": "B2", "allowed_in": "Raman and infrared", "gruneisen_parameter": null, "slope_cm-1_per_GPa": null, "kinetic_energy_and_motion": "Ti 34%, O 34%, Ca 32%; stretches Ti–O"}, {"frequency_cm-1": 138, "symmetry": "A1", "allowed_in": "Raman and infrared", "gruneisen_parameter": 1.6, "slope_cm-1_per_GPa": 1.5, "kinetic_energy_and_motion": "Ca 83%, O 16%"}, {"frequency_cm-1": 141, "symmetry": "A2", "allowed_in": "Raman", "gruneisen_parameter": null, "slope_cm-1_per_GPa": null, "kinetic_energy_and_motion": "Ca 62%, O 33%"}, {"frequency_cm-1": 160, "symmetry": "A1", "allowed_in": "Raman and infrared", "gruneisen_parameter": 0.7, "slope_cm-1_per_GPa": 0.7, "kinetic_energy_and_motion": "O 75%, Ca 24%"}, {"frequency_cm-1": 162, "symmetry": "B2", "allowed_in": "Raman and infrared", "gruneisen_parameter": 3.5, "slope_cm-1_per_GPa": 3.6, "kinetic_energy_and_motion": "Ca 76%, Ti 16%"}, {"frequency_cm-1": 167, "symmetry": "B1", "allowed_in": "Raman and infrared", "gruneisen_parameter": null, "slope_cm-1_per_GPa": null, "kinetic_energy_and_motion": "O 60%, Ca 27%"}, {"frequency_cm-1": 170, "symmetry": "B2", "allowed_in": "Raman and infrared", "gruneisen_parameter": null, "slope_cm-1_per_GPa": null, "kinetic_energy_and_motion": "O 63%, Ca 25%"}, {"frequency_cm-1": 173, "symmetry": "B2", "allowed_in": "Raman and infrared", "gruneisen_parameter": 1.81, "slope_cm-1_per_GPa": 2.0, "kinetic_energy_and_motion": "Ca 64%, O 30%"}, {"frequency_cm-1": 173, "symmetry": "A1", "allowed_in": "Raman and infrared", "gruneisen_parameter": null, "slope_cm-1_per_GPa": null, "kinetic_energy_and_motion": "O 39%, Ca 38%, Ti 23%"}, {"frequency_cm-1": 178, "symmetry": "A2", "allowed_in": "Raman", "gruneisen_parameter": null, "slope_cm-1_per_GPa": null, "kinetic_energy_and_motion": "Ti 51%, Ca 28%, O 21%"}, {"frequency_cm-1": 180, "symmetry": "A2", "allowed_in": "Raman", "gruneisen_parameter": 1.92, "slope_cm-1_per_GPa": 2.2, "kinetic_energy_and_motion": "Ca 79%"}, {"frequency_cm-1": 182, "symmetry": "B1", "allowed_in": "Raman and infrared", "gruneisen_parameter": 0.52, "slope_cm-1_per_GPa": 0.6, "kinetic_energy_and_motion": "O 84%"}, {"frequency_cm-1": 205, "symmetry": "B1", "allowed_in": "Raman and infrared", "gruneisen_parameter": 0.77, "slope_cm-1_per_GPa": 1.0, "kinetic_energy_and_motion": "Ca 58%, Ti 23%, O 18%"}, {"frequency_cm-1": 207, "symmetry": "A2", "allowed_in": "Raman", "gruneisen_parameter": 0.72, "slope_cm-1_per_GPa": 0.9, "kinetic_energy_and_motion": "O 61%, Ca 32%"}, {"frequency_cm-1": 213, "symmetry": "A1", "allowed_in": "Raman and infrared", "gruneisen_parameter": null, "slope_cm-1_per_GPa": null, "kinetic_energy_and_motion": "Ca 51%, Ti 41%"}, {"frequency_cm-1": 214, "symmetry": "B1", "allowed_in": "Raman and infrared", "gruneisen_parameter": 1.9, "slope_cm-1_per_GPa": 2.6, "kinetic_energy_and_motion": "Ca 69%, O 23%"}, {"frequency_cm-1": 216, "symmetry": "B2", "allowed_in": "Raman and infrared", "gruneisen_parameter": 1.56, "slope_cm-1_per_GPa": 2.2, "kinetic_energy_and_motion": "Ca 71%, O 16%"}, {"frequency_cm-1": 226, "symmetry": "A2", "allowed_in": "Raman", "gruneisen_parameter": 0.79, "slope_cm-1_per_GPa": 1.2, "kinetic_energy_and_motion": "Ca 48%, O 33%, Ti 19%"}, {"frequency_cm-1": 228, "symmetry": "B2", "allowed_in": "Raman and infrared", "gruneisen_parameter": 1.29, "slope_cm-1_per_GPa": 1.9, "kinetic_energy_and_motion": "Ca 80%"}, {"frequency_cm-1": 229, "symmetry": "A1", "allowed_in": "Raman and infrared", "gruneisen_parameter": 1.63, "slope_cm-1_per_GPa": 2.4, "kinetic_energy_and_motion": "Ca 71%, O 23%"}, {"frequency_cm-1": 237, "symmetry": "A1", "allowed_in": "Raman and infrared", "gruneisen_parameter": 1.62, "slope_cm-1_per_GPa": 2.5, "kinetic_energy_and_motion": "O 54%, Ti 33%"}, {"frequency_cm-1": 238, "symmetry": "A2", "allowed_in": "Raman", "gruneisen_parameter": 1.31, "slope_cm-1_per_GPa": 2.0, "kinetic_energy_and_motion": "Ca 50%, O 45%"}, {"frequency_cm-1": 249, "symmetry": "A1", "allowed_in": "Raman and infrared", "gruneisen_parameter": 1.06, "slope_cm-1_per_GPa": 1.7, "kinetic_energy_and_motion": "O 61%, Ca 38%"}, {"frequency_cm-1": 251, "symmetry": "B2", "allowed_in": "Raman and infrared", "gruneisen_parameter": 1.81, "slope_cm-1_per_GPa": 2.9, "kinetic_energy_and_motion": "Ca 65%, O 33%"}, {"frequency_cm-1": 252, "symmetry": "B1", "allowed_in": "Raman and infrared", "gruneisen_parameter": null, "slope_cm-1_per_GPa": null, "kinetic_energy_and_motion": "Ca 65%, O 25%"}, {"frequency_cm-1": 272, "symmetry": "A1", "allowed_in": "Raman and infrared", "gruneisen_parameter": null, "slope_cm-1_per_GPa": null, "kinetic_energy_and_motion": "O 79%, Ca 16%"}, {"frequency_cm-1": 274, "symmetry": "B2", "allowed_in": "Raman and infrared", "gruneisen_parameter": 1.23, "slope_cm-1_per_GPa": 2.2, "kinetic_energy_and_motion": "O 79%"}, {"frequency_cm-1": 274, "symmetry": "A2", "allowed_in": "Raman", "gruneisen_parameter": 1.13, "slope_cm-1_per_GPa": 2.0, "kinetic_energy_and_motion": "Ca 44%, Ti 41%"}, {"frequency_cm-1": 276, "symmetry": "B1", "allowed_in": "Raman and infrared", "gruneisen_parameter": 1.79, "slope_cm-1_per_GPa": 3.2, "kinetic_energy_and_motion": "O 53%, Ca 45%"}, {"frequency_cm-1": 295, "symmetry": "B1", "allowed_in": "Raman and infrared", "gruneisen_parameter": 0.69, "slope_cm-1_per_GPa": 1.3, "kinetic_energy_and_motion": "O 73%, Ca 16%"}, {"frequency_cm-1": 297, "symmetry": "A1", "allowed_in": "Raman and infrared", "gruneisen_parameter": 1.47, "slope_cm-1_per_GPa": 2.8, "kinetic_energy_and_motion": "O 49%, Ca 47%"}, {"frequency_cm-1": 298, "symmetry": "B1", "allowed_in": "Raman and infrared", "gruneisen_parameter": 1.67, "slope_cm-1_per_GPa": 3.2, "kinetic_energy_and_motion": "O 77%"}, {"frequency_cm-1": 312, "symmetry": "B2", "allowed_in": "Raman and infrared", "gruneisen_parameter": 0.89, "slope_cm-1_per_GPa": 1.8, "kinetic_energy_and_motion": "O 86%"}, {"frequency_cm-1": 312, "symmetry": "A1", "allowed_in": "Raman and infrared", "gruneisen_parameter": 1.54, "slope_cm-1_per_GPa": 3.1, "kinetic_energy_and_motion": "O 83%"}, {"frequency_cm-1": 322, "symmetry": "A2", "allowed_in": "Raman", "gruneisen_parameter": 1.27, "slope_cm-1_per_GPa": 2.6, "kinetic_energy_and_motion": "O 85%"}, {"frequency_cm-1": 332, "symmetry": "A1", "allowed_in": "Raman and infrared", "gruneisen_parameter": 1.85, "slope_cm-1_per_GPa": 3.9, "kinetic_energy_and_motion": "O 73%, Ca 17%"}, {"frequency_cm-1": 335, "symmetry": "A2", "allowed_in": "Raman", "gruneisen_parameter": 1.16, "slope_cm-1_per_GPa": 2.5, "kinetic_energy_and_motion": "O 92%"}, {"frequency_cm-1": 342, "symmetry": "B2", "allowed_in": "Raman and infrared", "gruneisen_parameter": 0.84, "slope_cm-1_per_GPa": 1.9, "kinetic_energy_and_motion": "O 91%"}, {"frequency_cm-1": 349, "symmetry": "B1", "allowed_in": "Raman and infrared", "gruneisen_parameter": 1.37, "slope_cm-1_per_GPa": 3.1, "kinetic_energy_and_motion": "O 50%, Ti 36%; stretches Ti–O"}, {"frequency_cm-1": 367, "symmetry": "B2", "allowed_in": "Raman and infrared", "gruneisen_parameter": 1.34, "slope_cm-1_per_GPa": 3.2, "kinetic_energy_and_motion": "O 82%"}, {"frequency_cm-1": 376, "symmetry": "B2", "allowed_in": "Raman and infrared", "gruneisen_parameter": 0.88, "slope_cm-1_per_GPa": 2.1, "kinetic_energy_and_motion": "Ti 71%, O 22%"}, {"frequency_cm-1": 396, "symmetry": "A2", "allowed_in": "Raman", "gruneisen_parameter": 0.82, "slope_cm-1_per_GPa": 2.1, "kinetic_energy_and_motion": "O 85%"}, {"frequency_cm-1": 409, "symmetry": "B1", "allowed_in": "Raman and infrared", "gruneisen_parameter": 1.75, "slope_cm-1_per_GPa": 4.6, "kinetic_energy_and_motion": "O 63%, Ti 35%"}, {"frequency_cm-1": 438, "symmetry": "A1", "allowed_in": "Raman and infrared", "gruneisen_parameter": 1.91, "slope_cm-1_per_GPa": 5.4, "kinetic_energy_and_motion": "O 71%, Ti 26%"}, {"frequency_cm-1": 443, "symmetry": "A2", "allowed_in": "Raman", "gruneisen_parameter": 2.07, "slope_cm-1_per_GPa": 5.9, "kinetic_energy_and_motion": "Ti 56%, O 40%; stretches Ti–O"}, {"frequency_cm-1": 448, "symmetry": "A2", "allowed_in": "Raman", "gruneisen_parameter": 2.1, "slope_cm-1_per_GPa": 6.0, "kinetic_energy_and_motion": "O 97%; stretches Ti–O"}, {"frequency_cm-1": 450, "symmetry": "B2", "allowed_in": "Raman and infrared", "gruneisen_parameter": 0.56, "slope_cm-1_per_GPa": 1.6, "kinetic_energy_and_motion": "O 95%"}, {"frequency_cm-1": 450, "symmetry": "B1", "allowed_in": "Raman and infrared", "gruneisen_parameter": 2.18, "slope_cm-1_per_GPa": 6.3, "kinetic_energy_and_motion": "O 59%, Ti 35%"}, {"frequency_cm-1": 477, "symmetry": "A1", "allowed_in": "Raman and infrared", "gruneisen_parameter": 1.63, "slope_cm-1_per_GPa": 5.0, "kinetic_energy_and_motion": "O 67%, Ti 29%"}, {"frequency_cm-1": 478, "symmetry": "B2", "allowed_in": "Raman and infrared", "gruneisen_parameter": 1.67, "slope_cm-1_per_GPa": 5.2, "kinetic_energy_and_motion": "O 60%, Ti 35%"}, {"frequency_cm-1": 480, "symmetry": "A2", "allowed_in": "Raman", "gruneisen_parameter": 1.0, "slope_cm-1_per_GPa": 3.1, "kinetic_energy_and_motion": "O 90%"}, {"frequency_cm-1": 486, "symmetry": "B2", "allowed_in": "Raman and infrared", "gruneisen_parameter": 1.13, "slope_cm-1_per_GPa": 3.5, "kinetic_energy_and_motion": "O 82%, Ti 15%"}, {"frequency_cm-1": 506, "symmetry": "B1", "allowed_in": "Raman and infrared", "gruneisen_parameter": null, "slope_cm-1_per_GPa": null, "kinetic_energy_and_motion": "O 97%; stretches Ti–O"}, {"frequency_cm-1": 507, "symmetry": "A1", "allowed_in": "Raman and infrared", "gruneisen_parameter": 1.25, "slope_cm-1_per_GPa": 4.1, "kinetic_energy_and_motion": "O 85%"}, {"frequency_cm-1": 515, "symmetry": "B1", "allowed_in": "Raman and infrared", "gruneisen_parameter": 1.36, "slope_cm-1_per_GPa": 4.5, "kinetic_energy_and_motion": "O 96%; stretches Ti–O"}, {"frequency_cm-1": 517, "symmetry": "A2", "allowed_in": "Raman", "gruneisen_parameter": 1.13, "slope_cm-1_per_GPa": 3.8, "kinetic_energy_and_motion": "O 88%; stretches Ti–O"}, {"frequency_cm-1": 518, "symmetry": "B2", "allowed_in": "Raman and infrared", "gruneisen_parameter": 0.92, "slope_cm-1_per_GPa": 3.1, "kinetic_energy_and_motion": "O 73%, Ti 23%; stretches Ti–O"}, {"frequency_cm-1": 526, "symmetry": "A1", "allowed_in": "Raman and infrared", "gruneisen_parameter": null, "slope_cm-1_per_GPa": null, "kinetic_energy_and_motion": "O 95%; stretches Ti–O"}, {"frequency_cm-1": 529, "symmetry": "A2", "allowed_in": "Raman", "gruneisen_parameter": 1.67, "slope_cm-1_per_GPa": 5.7, "kinetic_energy_and_motion": "O 99%; stretches Ti–O"}, {"frequency_cm-1": 545, "symmetry": "B1", "allowed_in": "Raman and infrared", "gruneisen_parameter": null, "slope_cm-1_per_GPa": null, "kinetic_energy_and_motion": "O 85%; stretches Ti–O"}, {"frequency_cm-1": 547, "symmetry": "B2", "allowed_in": "Raman and infrared", "gruneisen_parameter": 1.49, "slope_cm-1_per_GPa": 5.2, "kinetic_energy_and_motion": "O 98%; stretches Ti–O"}, {"frequency_cm-1": 552, "symmetry": "A1", "allowed_in": "Raman and infrared", "gruneisen_parameter": null, "slope_cm-1_per_GPa": null, "kinetic_energy_and_motion": "O 80%, Ti 18%; stretches Ti–O"}, {"frequency_cm-1": 664, "symmetry": "A1", "allowed_in": "Raman and infrared", "gruneisen_parameter": 0.8, "slope_cm-1_per_GPa": 3.4, "kinetic_energy_and_motion": "O 72%, Ti 26%; stretches Ti–O"}, {"frequency_cm-1": 720, "symmetry": "B1", "allowed_in": "Raman and infrared", "gruneisen_parameter": 1.23, "slope_cm-1_per_GPa": 5.7, "kinetic_energy_and_motion": "O 94%; stretches Ti–O"}, {"frequency_cm-1": 791, "symmetry": "B2", "allowed_in": "Raman and infrared", "gruneisen_parameter": 1.28, "slope_cm-1_per_GPa": 6.5, "kinetic_energy_and_motion": "O 99%; stretches Ti–O"}, {"frequency_cm-1": 805, "symmetry": "A2", "allowed_in": "Raman", "gruneisen_parameter": 1.28, "slope_cm-1_per_GPa": 6.7, "kinetic_energy_and_motion": "O 99%; stretches Ti–O"}], "bulk_modulus_GPa": 155, "percent_change_of_axes_for_1_percent_of_volume": {"a": 0.23, "b": 0.34, "c": 0.43}}, "ground_state": {"method": "r²SCAN", "program": "dft", "energy_above_hull_meV_per_atom": 11, "magnetic_order": "none"}, "notes_on_the_results": {"notes": ["The lines at 108, 110, 125, 126, 141, 167, 170, 173, 178, 213, 252, 272, 506, 526, 545 and 552 cm⁻¹ move too unevenly on the two sides to have a single slope. Squeezing and stretching give Grüneisen parameters of 3.84 and 0.62 at 108 cm⁻¹; 2.25 and −0.63 at 110 cm⁻¹; 3.56 and −0.64 at 125 cm⁻¹; 6.45 and 0.45 at 126 cm⁻¹; 1.45 and 0.33 at 141 cm⁻¹; 2.92 and 0.36 at 167 cm⁻¹; 0.93 and −1.07 at 170 cm⁻¹; 3.34 and 0.24 at 173 cm⁻¹; 2.08 and −0.53 at 178 cm⁻¹; 1.53 and 0.28 at 213 cm⁻¹; 1.20 and 0.12 at 252 cm⁻¹; 1.21 and 0.59 at 272 cm⁻¹; 1.51 and 0.84 at 506 cm⁻¹; 1.20 and 0.61 at 526 cm⁻¹; 1.09 and 0.25 at 545 cm⁻¹; 0.97 and 0.11 at 552 cm⁻¹. Any other figure for such a line is the mean of the two sides', and counts as no value.", "A separate calculation of its harmonic spectrum, by frozen waves, found no imaginary mode at its own wavevectors."]}, "run_times": {"this_property": ["r²SCAN relaxation in a fixed cell, 6 runs (24 atoms, 189 k-points): from 30 s (4 steps) to 52 s (6 steps) on 16 vCPUs (AMD EPYC), summing to 4.3 min.", "r²SCAN DFPT Γ-point phonons with their ground state, 3 runs (24 atoms, 75 k-points): 2.0 to 3.4 min each on 16 vCPUs (AMD EPYC), summing to 7.9 min.", "Together these used 3.3 vCPU-hours."]}}